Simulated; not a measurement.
{"formula": "AcRuO4Br", "space_group": "C2/m", "property": "relaxed structure and formation energy", "method": {"name": "r²SCAN", "program": "dft", "known_error": "On oxides and halides in our tests, it missed measured formation enthalpies by 0.07 eV per atom and volumes by 1% on average."}, "notes": ["A learned potential took the relaxation's first steps, and DFT finished it. No distortion of lower symmetry was looked for, except any that an order of spins or orbitals brings, so the crystal may be unstable against one.", "The values with spin–orbit coupling rest on a further run, with no atom moved and the spins started along c. All the others leave it out.", "The hull is built from a list of measured and predicted phases of these elements, in the same method. Most of those were relaxed by a learned potential and then loosely by DFT, which in a few left the potential's cell as it was.", "In our tests the cohesive energies of 22 transition metals missed by 0.4 eV per atom on average, and a compound carries its elements' errors in proportion.", "A label such as O1 counts that element's sites, in the structure's order.", "The formation energy is relative to fcc Ac, hcp Ru, solid Br₂ and O₂ molecules.", "Our list of phases has no other structure of this formula, so none was compared.", "Actinium has no stable isotope, so this crystal is radioactive.", "Its gap is called direct or indirect in the zone of the magnetic cell, which is twice as large as the crystal's primitive cell and folds its bands.", "The magnetic orders were compared without spin–orbit coupling, which is strong on Ru, and can change which is lowest.", "r²SCAN can choose the wrong magnetic order, or give one to a crystal that really has none."], "caution": "Some of these results are doubtful; see the notes after them.", "values": {"formation_energy_eV_per_atom": -1.892, "energy_above_hull_meV_per_atom": 56, "cohesive_energy_eV_per_atom": 5.11, "band_gap_eV": 1.03, "gap_is_direct": true, "least_direct_gap_eV": 1.03, "density_g_per_cm3": 5.31, "volume_Å3_per_atom": 21.07, "magnetic_order": "antiferromagnetic", "kind_of_order_is_decided_in_this_method": true, "net_moment_μB_per_formula_unit": 0.0, "formation_energy_with_spin_orbit_eV_per_atom": -1.89, "band_gap_with_spin_orbit_eV": 1.0, "dimensions_of_bonding": 3, "is_polar": false, "nearest_neighbours_Å": {"Ru–O": 1.73, "Ac–O": 2.54, "Ac–Br": 3.1}, "neighbours": {"Ac": "6 O at 2.54 to 2.67 Å and 2 Br at 3.10 and 3.13 Å", "Ru": "4 O (1 at 1.73, 1 at 1.74 and 2 at 1.80 Å) [RuO₄ tetrahedron, angles 94 to 113°]", "Br": "2 Ac at 3.10 and 3.13 Å (106° apart)", "O1": "1 Ru at 1.74 Å and 1 Ac at 2.57 Å", "O2": "1 Ru at 1.73 Å and 1 Ac at 2.58 Å", "O3": "1 Ru at 1.80 Å and 2 Ac at 2.54 and 2.67 Å"}, "shortest_distances_of_other_pairs_Å": {"Ac–Ru": 3.55}, "lowest_mixture_of_other_formulas": [{"formula": "Ac4Ru6O19", "space_group": "I23", "share_of_atoms": 0.691, "formation_energy_eV_per_atom": -2.134, "structure_is_by_analogy": true}, {"formula": "AcOBr", "space_group": "P4/nmm", "share_of_atoms": 0.143, "formation_energy_eV_per_atom": -3.309, "structure_is_from": "the Materials Project"}, {"formula": "Br2", "share_of_atoms": 0.095}, {"formula": "O2", "space_group": "C2/m", "share_of_atoms": 0.071, "formation_energy_eV_per_atom": -0.028, "structure_is_from": "the Materials Project"}], "energy_above_that_mixture_meV_per_atom": 56}, "structure": {"cell": {"a": 10.996, "b": 7.609, "c": 7.252, "beta": 103.5}, "sites": [["Ac", "4i", 0.2307, 0, 0.1311], ["Ru", "4i", 0.3673, 0, 0.7328], ["Br", "4i", 0.0235, 0, 0.7528], ["O", "4i", 0.2894, 0, 0.4949], ["O", "4i", 0.4714, 0, 0.2338], ["O", "8j", 0.1844, 0.3271, 0.1331]], "relaxed_in": "r²SCAN", "before_relaxation": {"source": "a calculated one from the Alexandria database", "space_group": "C2/m", "cell": {"a": 11.085, "b": 7.689, "c": 7.31, "beta": 103.89}, "sites": [["Ac", "4i", 0.2299, 0, 0.1272], ["Ru", "4i", 0.3658, 0, 0.7313], ["Br", "4i", 0.02, 0, 0.7539], ["O", "4i", 0.2896, 0, 0.4898], ["O", "4i", 0.4712, 0, 0.2313], ["O", "8j", 0.188, 0.3265, 0.1353]]}}, "notes_on_the_results": {"notes": ["Through its 2 Br and 6 O, Ac shares edges with 3 Ac and 1 Ru, and corners with 4 Ru. Through its 4 O, Ru shares an edge with 1 Ac, and corners with 4 Ac.", "Without a U, the gap in r²SCAN of a compound with moments on an open d shell can be several times too narrow."]}, "run_times": {"relaxation_and_ground_state": ["The learned potential PET-MAD, first guess at the structure, which DFT may not use (14 atoms): 18 s on 4 vCPUs (AMD EPYC).", "r²SCAN single point, 2 runs (14 atoms): 30 s (75 k-points, light settings) and 59 s (30 k-points, spin-polarised) on 4 vCPUs (Intel Xeon).", "r²SCAN single point, 18 runs (spin-polarised): from 17 s (14 atoms, 72 k-points, light settings) to 61 s (28 atoms, 48 k-points, light settings) on 16 vCPUs, summing to 12 min.", "r²SCAN relaxation (14 atoms, 75 k-points, spin-polarised, 8 steps): 2.4 min on 16 vCPUs (Intel Xeon).", "r²SCAN single point with band energies, 4 runs (28 atoms, spin-polarised): from 21 s (12 k-points, bands at 14 k-points) to 2.1 min (72 k-points, bands at 69 k-points) on 16 vCPUs, summing to 5.7 min.", "r²SCAN+SOC single point with band energies (28 atoms, 12 k-points, bands at 14 k-points): 5.3 min on 16 vCPUs (Intel Xeon).", "Together these used 6.7 vCPU-hours."]}}